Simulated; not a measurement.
{"formula": "BaSrB2O5", "space_group": "P2_1/c", "property": "electric field gradients and quadrupole couplings", "method": {"name": "r²SCAN", "program": "dft", "known_error": "In our tests on 74 crystals, 83 quadrupole couplings of various elements lay typically 10% from the measured ones, and within 25% four times in five, though small ones can be far off."}, "notes": ["The gradients are for atoms at rest. Vzz is the tensor's principal value of largest size. A coupling is the size of eQVzz/h, for the isotope's tabulated quadrupole moment Q (Stone, IAEA, INDC(NDS)-0833, 2021). A site's number counts its element's sites in the structure's order.", "The remaining notes are on the crystal's structure and ground state.", "The gap in r²SCAN is typically 20 to 30% too narrow, by our tests."], "caution": "Some of these results are doubtful; see the notes after them.", "values": {"sites": {"Ba1": {"Vzz_1e21_V_per_m2": -15.4, "asymmetry": 0.35, "isotope": "137Ba", "quadrupole_coupling_size_MHz": 88.1, "highest_NQR_line_MHz": 44.9}, "Ba2": {"Vzz_1e21_V_per_m2": -5.61, "asymmetry": 0.89, "isotope": "137Ba", "quadrupole_coupling_size_MHz": 32.0, "highest_NQR_line_MHz": 18.0}, "Sr1": {"Vzz_1e21_V_per_m2": -4.08, "asymmetry": 0.87, "isotope": "87Sr", "quadrupole_coupling_size_MHz": 30.1, "highest_NQR_line_MHz": 4.69}, "Sr2": {"Vzz_1e21_V_per_m2": -5.39, "asymmetry": 0.1, "isotope": "87Sr", "quadrupole_coupling_size_MHz": 39.8, "highest_NQR_line_MHz": 6.62}, "B1": {"Vzz_1e21_V_per_m2": 2.67, "asymmetry": 0.59, "Vzz_axis": "at 90° to its shortest bond (to O)", "isotope": "11B", "quadrupole_coupling_size_MHz": 2.62, "highest_NQR_line_MHz": 1.39}, "B2": {"Vzz_1e21_V_per_m2": 2.55, "asymmetry": 0.51, "Vzz_axis": "at 89° to its shortest bond (to O)", "isotope": "11B", "quadrupole_coupling_size_MHz": 2.5, "highest_NQR_line_MHz": 1.3}, "B3": {"Vzz_1e21_V_per_m2": 2.69, "asymmetry": 0.57, "Vzz_axis": "at 90° to its shortest bond (to O)", "isotope": "11B", "quadrupole_coupling_size_MHz": 2.64, "highest_NQR_line_MHz": 1.39}, "B4": {"Vzz_1e21_V_per_m2": 2.56, "asymmetry": 0.53, "Vzz_axis": "at 90° to its shortest bond (to O)", "isotope": "11B", "quadrupole_coupling_size_MHz": 2.51, "highest_NQR_line_MHz": 1.31}, "O1": {"Vzz_1e21_V_per_m2": 8.04, "asymmetry": 0.51, "isotope": "17O", "quadrupole_coupling_size_MHz": 4.98, "highest_NQR_line_MHz": 1.43}, "O2": {"Vzz_1e21_V_per_m2": -6.07, "asymmetry": 0.35, "isotope": "17O", "quadrupole_coupling_size_MHz": 3.76, "highest_NQR_line_MHz": 1.1}, "O3": {"Vzz_1e21_V_per_m2": -5.7, "asymmetry": 0.61, "isotope": "17O", "quadrupole_coupling_size_MHz": 3.53, "highest_NQR_line_MHz": 0.997}, "O4": {"Vzz_1e21_V_per_m2": -6.18, "asymmetry": 0.57, "isotope": "17O", "quadrupole_coupling_size_MHz": 3.83, "highest_NQR_line_MHz": 1.09}, "O5": {"Vzz_1e21_V_per_m2": -6.15, "asymmetry": 0.42, "isotope": "17O", "quadrupole_coupling_size_MHz": 3.8, "highest_NQR_line_MHz": 1.11}, "O6": {"Vzz_1e21_V_per_m2": -6.23, "asymmetry": 0.51, "isotope": "17O", "quadrupole_coupling_size_MHz": 3.86, "highest_NQR_line_MHz": 1.11}, "O7": {"Vzz_1e21_V_per_m2": -6.12, "asymmetry": 0.48, "isotope": "17O", "quadrupole_coupling_size_MHz": 3.79, "highest_NQR_line_MHz": 1.09}, "O8": {"Vzz_1e21_V_per_m2": -5.2, "asymmetry": 0.66, "isotope": "17O", "quadrupole_coupling_size_MHz": 3.22, "highest_NQR_line_MHz": 0.9}, "O9": {"Vzz_1e21_V_per_m2": -5.33, "asymmetry": 0.53, "isotope": "17O", "quadrupole_coupling_size_MHz": 3.3, "highest_NQR_line_MHz": 0.943}, "O10": {"Vzz_1e21_V_per_m2": 7.85, "asymmetry": 0.61, "isotope": "17O", "quadrupole_coupling_size_MHz": 4.86, "highest_NQR_line_MHz": 1.37}}}, "structure": {"cell": {"a": 6.88, "b": 20.963, "c": 8.287, "beta": 117.54}, "sites": [["Ba", "4e", 0.0014, 0.221, 0.2571], ["Ba", "4e", 0.4715, 0.0353, 0.2347], ["Sr", "4e", 0.0252, 0.5815, 0.7906], ["Sr", "4e", 0.4854, 0.1636, 0.733], ["B", "4e", 0.1398, 0.0722, 0.3907], ["B", "4e", 0.1422, 0.5578, 0.4334], ["B", "4e", 0.3589, 0.6874, 0.1139], ["B", "4e", 0.3543, 0.1868, 0.0635], ["O", "4e", 0.0513, 0.0885, 0.1989], ["O", "4e", 0.1208, 0.1179, 0.4975], ["O", "4e", 0.2313, 0.5793, 0.6077], ["O", "4e", 0.2265, 0.5081, 0.38], ["O", "4e", 0.247, 0.0161, 0.4465], ["O", "4e", 0.2718, 0.7467, 0.0868], ["O", "4e", 0.2649, 0.2385, 0.1017], ["O", "4e", 0.2646, 0.1567, 0.9005], ["O", "4e", 0.3601, 0.6475, 0.9858], ["O", "4e", 0.4456, 0.6616, 0.2967]], "relaxed_in": "r²SCAN", "starting_structure": "a guess, made by putting other elements into another crystal's structure, and relaxing or resizing it with learned potentials"}, "ground_state": {"method": "r²SCAN", "program": "dft", "energy_above_hull_meV_per_atom": 0, "magnetic_order": "none"}, "notes_on_the_results": {"notes": ["By Löwdin's projections, B1's p orbital along the axis of Vzz holds 0.54 electrons, and the two across it 0.64 each on average; B3's p orbital along the axis of Vzz holds 0.53 electrons, and the two across it 0.64 each on average; B4's p orbital along the axis of Vzz holds 0.55 electrons, and the two across it 0.64 each on average. These counts move charge from anions to cations, so they compare only between sites with like neighbours, and to about 0.03 electron. In our tests an imbalance of under 0.2 electron followed the gradient poorly.", "Where the asymmetry is near 1, Vzz's sign and axis say little."]}, "run_times": {"this_property": ["r²SCAN single point with electric field gradients (72 atoms, 48 k-points): 51 s on 16 vCPUs (AMD EPYC).", "r²SCAN single point (72 atoms, 48 k-points): 89 s on 16 vCPUs (AMD EPYC).", "Together these used 37 vCPU-minutes."]}}